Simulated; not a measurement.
{"formula": "CsNaS", "space_group": "P4/nmm", "property": "large polarons", "method": {"name": "r²SCAN+rVV10, by Fröhlich's model and Feynman's solution of it, from the band masses, the Born charges and the vibrations at Γ, with the response to a field in r²SCAN", "program": "dft", "known_error": "In our tests on six simple semiconductors and halides, the electrons' coupling lay within 20% of the value that follows from measurements in five (listed by Devreese, arXiv:cond-mat/0004497) and was half of it in CuCl (whose measured phonon we took from memory), and holes, edges of d or f bands and compounds of Pb, Bi or Po weren't tested."}, "notes": ["Masses are in electron masses, at the polar phonons' energy from each band edge, and α is the Fröhlich coupling. The model leaves out short-range forces, which can trap a carrier whatever its α.", "Here k is in the reciprocal vectors of the cell that is given.", "The remaining notes are on the crystal's structure and ground state.", "The gap in r²SCAN+rVV10 is typically 20 to 30% too narrow, by our tests."], "caution": "The crystal's structure or ground state is in some doubt; see the notes after the results.", "values": {"electron_frohlich_coupling": 3.09, "electron_polaron_binding_meV": 84, "electron_polaron_mass_m_e": 1.4, "hole_frohlich_coupling": 4.69, "hole_polaron_binding_meV": 131, "hole_polaron_mass_m_e": 6.9, "mean_longitudinal_polar_phonon_meV": 26}, "structure": {"origin_choice": 2, "cell": {"a": 4.763, "c": 7.806}, "sites": [["Cs", "2c", 0.25, 0.25, 0.3523], ["Na", "2a", 0.75, 0.25, 0], ["S", "2c", 0.25, 0.25, 0.8078]], "relaxed_in": "r²SCAN+rVV10", "starting_structure": "a measured one from the Crystallography Open Database"}, "ground_state": {"method": "r²SCAN+rVV10", "program": "dft", "energy_above_hull_meV_per_atom": 0, "magnetic_order": "none"}, "notes_on_the_results": {"notes": ["ε∞ is 3.60 and ε₀ is 8.12, and 1/ε∞ − 1/ε₀, as a mean over directions, is 0.155. The longitudinal polar modes that screen most lie between 12 and 33 meV.", "Electrons, at Γ: the conductivity mass is 0.65, and α uses ⟨√m⟩² = 0.74. Summed over the polar modes, α is 3.09, and with a mean phonon of 26 meV the length √(ħ/2mω) is 14.1 Å. The polaron is bound by 84.0 meV, and its mass is 1.4. With the band's anisotropy, the coupling is taken to add to the polaron's mass as α = 3.59 would in a round band. By direction and band, the masses run from about 0.47 to 2.6 or more, so one mass stands for them only roughly.", "Holes, at Z: the conductivity mass is 1.8, and α uses ⟨√m⟩² = 1.7, over 2 bands. Summed over the polar modes, α is 4.69, and with a mean phonon of 26 meV the length √(ħ/2mω) is 9.3 Å. The polaron is bound by 131 meV, and its mass is 6.9. The bands' mixing, which is left out, would make the polaron heavier. By direction and band, the masses run from about 0.67 to 2.9 or more, so one mass stands for them only roughly. Another valley at a point near k = (0.27, 0, 0.12), 0.12 eV further from the gap, is left out.", "The remaining notes are on the crystal's structure and ground state.", "Learned potentials relaxed some other structures of this formula and put them higher, and DFT didn't calculate them, so one may still be lower."]}, "run_times": {"this_property": ["r²SCAN+rVV10 finite-difference Γ-point phonons with their ground state (6 atoms, 75 k-points): 22 s on 16 vCPUs (Intel Xeon).", "r²SCAN DFPT permittivity and Born charges with their ground state (6 atoms, 75 k-points, further k-points of its own for the field's response): 17 s on 4 vCPUs (AMD EPYC).", "r²SCAN+rVV10 single point with band energies, 5 runs (6 atoms, 75 k-points): from 5 s (bands at 10 k-points) to 10 s (bands at 49 k-points) on 4 vCPUs (Intel Xeon), summing to 38 s.", "Together these used 9.5 vCPU-minutes."]}}